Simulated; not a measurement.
{"formula": "BaY2PtO5", "space_group": "P4/mbm", "property": "quasiparticle band gap", "method": {"name": "G₀W₀ from r²SCAN with the DFT code's correction for the incomplete basis, without phonons or spin–orbit coupling, but for the values that name the coupling", "program": "The DFT code, with the basis correction from", "known_error": "In our tests on 13 compounds of Ru, Pd, Os, Ir or Pt, G₀W₀ from r²SCAN with the basis correction and the self-energy's diagonal alone missed 8 measured band gaps by 0.1 eV on average (by 13% in the median) and by 0.3 at worst, and was too wide in 5 and too narrow in 3. It lay from 0.12 eV below to 0.54 eV above the 5 measured optical gaps, which excitons can lower, and differed from them by 10% in the median. Spin–orbit coupling was included in those tests. No compound in those tests contains O, or has a measured gap over 2 eV, so the error may be larger here."}, "notes": ["For the gap with spin–orbit coupling, each band edge is moved as the coupling moves it in r²SCAN.", "Excitons absorb light below this gap: by some tens of meV in a covalent semiconductor, by up to several tenths of an eV in an oxide, and by 1 to 4 eV where molecular ions or separate groups, such as NO₂⁻ or VO₄³⁻, hold them.", "Coordinates of k are in the reciprocal axes of the conventional cell."], "caution": "Some of these results are doubtful; see the notes after them.", "values": {"band_gap_eV": 4.52, "gap_type": "indirect, but nearly direct", "valence_top_at": "Z", "conduction_bottom_at": "M", "least_direct_gap_eV": 4.54, "least_direct_gap_at": "M", "numerical_error_eV": 0.26, "quasiparticle_weight_at_valence_top": 0.77, "quasiparticle_weight_at_conduction_bottom": 0.83, "gap_between_the_same_states_in_r²SCAN_eV": 3.14, "gap_between_the_same_states_with_bare_exchange_eV": 11.8, "band_gap_with_spin_orbit_eV": 4.3, "gap_type_with_spin_orbit": "indirect", "least_direct_gap_with_spin_orbit_eV": 4.37}, "structure": {"cell": {"a": 6.542, "c": 5.887}, "sites": [["Ba", "2a", 0, 0, 0], ["Y", "4h", 0.1743, 0.6743, 0.5], ["Pt", "2d", 0, 0.5, 0], ["O", "2b", 0, 0, 0.5], ["O", "8k", 0.3606, 0.8606, 0.2616]], "relaxed_in": "r²SCAN", "starting_structure": "a calculated one from the Alexandria database"}, "ground_state": {"method": "r²SCAN", "program": "dft", "energy_above_hull_meV_per_atom": 8, "band_gap_eV": 3.11, "band_gap_with_spin_orbit_eV": 2.92, "magnetic_order": "none"}, "notes_on_the_results": {"notes": ["Other k-points, in another valley or along a flat band, lie so near an edge in energy that whether the gap is direct is too close to tell. Taken at face value, the valence band is 0.02 eV lower at M than at Z.", "In r²SCAN the conduction-band bottom lies elsewhere, at a point near k = (0.31, 0.22, 0.5). G₀W₀ puts the band there 0.14 eV above its own bottom.", "On 32 k-points, with the screening and the empty bands cut off at 100 eV, G₀W₀'s gap is an unconverged 3.87 eV between the final edge states. Extrapolating the mesh, from 16 and 32 points, changes that by 0.00 eV. The DFT code's own correction for the incomplete basis, taken from two further runs on that finer mesh, one without it and one with it and with the program's own choice of bands and screening cutoff, changes it by +0.65 eV. The numerical error is about ±0.26 eV, mostly from the basis. The basis's share of that error isn't measured for this crystal, but is taken as 40% of the correction, and at least 0.25 eV.", "The compact d levels of Pt converge very slowly with the basis in GW, so where they form a band edge, the gap rests on the DFT code's correction for that basis, and may be off by a few tenths of an eV. Its accuracy isn't established for Pt, where the error may be larger.", "As is usual, this G₀W₀ takes only the self-energy's diagonal, and linearises the quasiparticle equation. The weights Z are from the runs without the basis correction.", "The DFT code gives the quasiparticle levels and their correction for the basis, and our own scripts extrapolate them in k-points and interpolate them onto a denser mesh of k-points."]}, "run_times": {"this_property": ["G₀W₀@r²SCAN quasiparticle energies with their ground state (18 atoms, 16 k-points, 652 bands, 100 eV screening cutoff): 74 s on 4 vCPUs (Intel Xeon).", "G₀W₀@r²SCAN quasiparticle energies with their ground state (18 atoms, 32 k-points, 652 bands, 100 eV screening cutoff): 51 s on 16 vCPUs (Intel Xeon).", "r²SCAN single point with band energies (18 atoms, 36 k-points, bands at 5 k-points): 13 s on 4 vCPUs (Intel Xeon).", "G₀W₀@r²SCAN quasiparticle energies without the basis correction, with their ground state (18 atoms, 32 k-points, 652 bands, 100 eV screening cutoff): 73 s on 4 vCPUs (Intel Xeon).", "G₀W₀@r²SCAN quasiparticle energies with the basis correction, with their ground state (18 atoms, 32 k-points, 451 bands, 100 eV screening cutoff): 75 s on 4 vCPUs (Intel Xeon).", "r²SCAN+SOC single point with band energies (18 atoms, 36 k-points, with a search for the band edges over many further k-points): 23 s on 16 vCPUs (Intel Xeon).", "Together these used 35 vCPU-minutes."]}}